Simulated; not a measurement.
{"formula": "ZrFe4Al8", "space_group": "I4/mmm", "property": "electric field gradients and quadrupole couplings", "method": {"name": "r²SCAN", "program": "dft", "known_error": "In our tests on 74 crystals, none a known magnet or with a U, 83 quadrupole couplings lay typically 10% from the measured ones, but small ones can be far off, and in four salts with nearly degenerate d orbitals Fe's Mössbauer splittings were mostly 1.6 to 3 times too large."}, "notes": ["The gradients are for atoms at rest. Vzz is the tensor's principal value of largest size. A coupling is the size of eQVzz/h, for the isotope's tabulated quadrupole moment Q (Stone, IAEA, INDC(NDS)-0833, 2021). A site's number counts its element's sites in the structure's order.", "The gradients are those of the magnetic state, whose order, uneven filling of the orbitals or slight distortion can give a site a gradient or an asymmetry that the structure's symmetry forbids. Where it makes a site's atoms differ, the largest is given. An NQR line leaves out the hyperfine field of that order, which would split it.", "The remaining notes are on the crystal's structure and ground state.", "r²SCAN can give a metal moments that are too large, or that the real one lacks, and can choose the wrong order."], "caution": "Some of these results are doubtful; see the notes after them.", "values": {"sites": {"Zr": {"Vzz_1e21_V_per_m2": 1.9, "asymmetry": 0.0, "isotope": "91Zr", "quadrupole_coupling_size_MHz": 8.09, "highest_NQR_line_MHz": 2.43}, "Fe": {"Vzz_1e21_V_per_m2": -2.58, "asymmetry": 0.23}, "Al1": {"Vzz_1e21_V_per_m2": -2.41, "asymmetry": 0.44, "Vzz_axis": "at right angles to c", "isotope": "27Al", "quadrupole_coupling_size_MHz": 8.55, "highest_NQR_line_MHz": 2.48}, "Al2": {"Vzz_1e21_V_per_m2": 2.96, "asymmetry": 0.98, "isotope": "27Al", "quadrupole_coupling_size_MHz": 10.5, "highest_NQR_line_MHz": 2.79}}}, "structure": {"cell": {"a": 8.604, "c": 4.952}, "sites": [["Zr", "2a", 0, 0, 0], ["Fe", "8f", 0.25, 0.25, 0.25], ["Al", "8i", 0.338, 0, 0], ["Al", "8j", 0.2837, 0.5, 0]], "relaxed_in": "r²SCAN", "starting_structure": "a calculated one from the Materials Project"}, "ground_state": {"method": "r²SCAN", "program": "dft", "energy_above_hull_meV_per_atom": 0, "magnetic_order": "ferromagnetic"}, "notes_on_the_results": {"notes": ["By Löwdin's projections, Al1's p orbital along the axis of Vzz holds 0.87 electrons, and the two across it 0.72 each on average; Al2's p orbital along the axis of Vzz holds 0.69 electrons, and the two across it 0.85 each on average. These counts move charge from anions to cations, so they compare only between sites with like neighbours, and to about 0.03 electron. So small an imbalance says little about the gradient.", "At Zr and Fe, a coarser mesh of k-points may change the gradient by up to a quarter, or by 0.04 × 10²¹ V/m² where it is small.", "Where the asymmetry is near 1, Vzz's sign and axis say little."]}, "run_times": {"this_property": ["r²SCAN single point with electric field gradients, 2 runs (13 atoms, spin-polarised): 22 s (500 k-points) and 37 s (1,215 k-points) on 16 vCPUs.", "r²SCAN single point (13 atoms, 640 k-points, spin-polarised): 11 s on 16 vCPUs (AMD EPYC).", "Together these used 19 vCPU-minutes."]}}